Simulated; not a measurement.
{"formula": "IrAs2", "space_group": "P2_1/c", "property": "vacancy", "of": {"defect": "As vacancy", "site": ["As", "4e", 0.3456, 0.6256, 0.1265], "charge": 0}, "method": {"name": "r²SCAN supercell, relaxed in a fixed cell", "program": "dft", "known_error": "In 25 pure metals the vacancy's energy was 0.3 eV from the measured one on average and up to 1.1 eV off, and five vacancies other than O's in compounds with a gap were 0.2 to 1.1 eV too low; no alloy or metallic compound was checked, and of magnetic compounds only two oxides, whose O vacancies were 0.3 and 0.9 eV too high."}, "notes": ["It is in a supercell of 72 atoms that repeats every 11.5 Å.", "In the compound the chemical potential of As is at most its element's, and wherever it is lower, the vacancy costs less by as much.", "Only the neutral defect was calculated, though in a crystal with a gap a charged one may cost less.", "An element's sites are numbered in the order in which the structure lists them.", "The values leave out spin–orbit coupling."], "structure": {"cell": {"a": 6.09, "b": 6.097, "c": 6.189, "beta": 112.89}, "sites": [["Ir", "4e", 0.2275, 0.0004, 0.2085], ["As", "4e", 0.1616, 0.1291, 0.8161], ["As", "4e", 0.3456, 0.6256, 0.1265]], "relaxed_in": "r²SCAN", "starting_structure": "a measured one from the Crystallography Open Database"}, "values": {"formation_energy_with_its_atom_put_in_its_element_eV": 3.92, "the_same_with_no_atom_moved_eV": 4.28, "element_as": "black As (space group Cmce, not its usual form)", "change_of_net_moment_muB": null}, "ground_state": {"method": "r²SCAN", "program": "dft", "energy_above_hull_meV_per_atom": 0, "magnetic_order": "none"}, "notes_on_the_results": {"notes": ["Of the sites that DFT relaxed, the cheapest is As2.", "Relaxing moves the nearest atoms: 1 As by 0.20 Å inwards; 3 Ir by 0.05 Å outwards on average.", "It has no moment in this cell, where both spins share an odd number of electrons equally, though a lone vacancy would have at least one unpaired. The crystal's gap in r²SCAN is 0.91 eV, and the vacancy leaves 1.0 electrons in it, about 0.4 eV above the valence band, and 3.0 empty states in it, about 0.6 eV above the valence band.", "A learned potential (PET-OMat) gave DFT its first guesses, and found no other low minimum by pushing the atoms around this vacancy. Also relaxed: As1, 0.22 eV higher (its largest move is Ir's 0.20 Å).", "The remaining notes are on the crystal's structure and ground state.", "At its size, the gap in r²SCAN is typically 20 to 40% too narrow, by our tests, and can be under half the real one."]}, "run_times": {"this_property": ["The learned potential PET-OMat, relaxations of a supercell with a vacancy (71 atoms, 2 defect positions): 38 s on 16 vCPUs (AMD EPYC).", "r²SCAN relaxation in a fixed cell, 4 runs (8 k-points): from 54 s (71 atoms, 5 steps) to 2.1 min (71 atoms, spin-polarised, 5 steps) on 16 vCPUs (AMD EPYC), summing to 5.7 min.", "r²SCAN single point, 7 runs (71 atoms): from 38 s (8 k-points) to 5.1 min (8 k-points, spin-polarised) on 16 vCPUs (AMD EPYC), summing to 14 min.", "r²SCAN single point (12 atoms, 48 k-points): 13 s on 4 vCPUs (AMD EPYC).", "Together these used 5.5 vCPU-hours.", "Its runs, timed or not, include those on the perfect crystal, but not any shared ones behind its element's energy."]}}